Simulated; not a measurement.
{"formula": "Ca3Cu2Sn3", "space_group": "C2/m", "property": "orbital make-up of the electronic states", "method": {"name": "r²SCAN, with Löwdin's projections of the states", "program": "our DFT code", "known_error": "In our tests on 61 crystals, our DFT code and VASP agreed within 0.05 eV on a centre and 1 point on a share nine times in ten, but another choice of orbitals often changes a share by 10 to 60% of itself, and typically moves a centre by 0.1 eV, or by 0.3 for an early metal's d and 0.7 for a metal's p."}, "notes": ["Our DFT code projects the states on free atoms' orbitals, made orthogonal by Löwdin's method, and our own script averages over energy, so counts and shares are approximate.", "A shell's centre is the mean energy of the middle 80% of its filled states, over all its element's atoms, and its marks are the means around their 10% and 90% points. Its count includes its share of the bonds, so a formally empty shell has one too.", "Energies are from the Fermi level, and states are counted down to −12 eV, or −17 for Sn 5s and Sn 5p. A shell may have gaps between its marks, so its centre is a mean and needn't be a level. Weight in a distant band can pull a mark far out, and the centre too.", "Densities of states are of both spins, and are converged to about 5%, except beside narrow peaks and in dips. Those at the Fermi level are averaged over about 0.1 eV, so beside a steep edge they take in its tail.", "The rest of the states lies in shells that aren't named, such as most elements' outer s, or in no orbital, as between the atoms. Most metals' empty p shells aren't projected on, so their neighbours' counts and shares take in part of that weight.", "The empty d shell of Ca is projected on for the shares, and not for the counts.", "The d shell of Ca is wide enough to take in part of the neighbours' states, so its weight at the Fermi level can be too high.", "These states are calculated without spin–orbit coupling, which would split Sn 5p."], "structure": {"cell": {"a": 17.024, "b": 4.417, "c": 5.236, "beta": 100}, "sites": [["Ca", "2a", 0, 0, 0], ["Ca", "4i", 0.1526, 0, 0.5826], ["Cu", "4i", 0.2261, 0, 0.1056], ["Sn", "2d", 0, 0.5, 0.5], ["Sn", "4i", 0.3572, 0, 0.9023]], "relaxed_in": "r²SCAN", "starting_structure": "a calculated one from the Alexandria database"}, "values": {"filled_shells": {"Cu 3d": {"electrons_per_atom": 9.8, "centre_eV": -3.47, "lower_mark_eV": -4.1, "upper_mark_eV": -2.7}, "Sn 5s": {"electrons_per_atom": 1.7, "centre_eV": -7.44, "lower_mark_eV": -9.0, "upper_mark_eV": -3.0}, "Sn 5p": {"electrons_per_atom": 3.6, "centre_eV": -2.43, "lower_mark_eV": -5.0, "upper_mark_eV": -0.6}}, "states_at_the_fermi_level_per_eV_per_atom": 0.32, "mean_states_per_eV_per_atom_in_ranges_from_the_fermi_level": {"−1.5 to 0 eV": 0.41, "−0.3 to 0 eV": 0.31, "0 to 0.3 eV": 0.38, "0 to 1.5 eV": 0.5}, "shares_at_the_fermi_level_percent": {"Sn 5p": 41, "Ca 3d": 33, "Cu 3d": 5, "Sn 5s": 3, "the rest": 17}, "states_at_the_fermi_level_per_eV_per_atom_of_its_element": {"Ca 3d": 0.28, "Cu 3d": 0.067, "Sn 5s": 0.027, "Sn 5p": 0.35}}, "ground_state": {"method": "r²SCAN", "program": "our DFT code", "energy_above_hull_meV_per_atom": 94, "magnetic_order": "none"}, "notes_on_the_results": {"notes": ["Within 1.5 eV of the Fermi level the density of states, per eV and atom and averaged over about 0.1 eV, is highest (0.66) at +1.35 eV. Within 1.5 eV of the Fermi level it is lowest (0.30) at −0.10 eV.", "The remaining notes are on the crystal's structure and ground state.", "Another structure of this formula, one from Alexandria in space group Cmcm, lies 81 meV per atom below the crystal."]}, "run_times": {"this_property": ["Our DFT code, r²SCAN single point with density of states, 2 runs (8 atoms, 448 k-points, 2,925-point k-mesh for the density of states): 41 to 58 s each on 16 vCPUs.", "Of these, the runs added for the analysis of the shells (methods run: r²SCAN) used 11 vCPU-minutes.", "Of these, the runs added for the analysis of the Fermi level (methods run: r²SCAN) used 15 vCPU-minutes.", "A calculation may also rest on runs that weren't added for it."]}}